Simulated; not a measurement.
{"material": "amorphous SiO₂/largely crystalline HfO₂ with an oxide layer of 75% Sr and 25% B", "family": "dipole layers between amorphous silica and largely crystalline hafnia", "design": {"dopant": "B", "codopant": "Sr", "share": 75}, "added_cations_1e14_per_cm2": {"B": 1.81, "Sr": 5.44}, "method": "Learned potentials made this structure. NEP89 quenched the two films, and PET-MAD relaxed them, and then, with every mass set to 25 u, melted the middle of the stack at 5000 K, held it at 3200 K for 4.5 ps, cooled it to 1400 K in 9 ps and then to 100 K, and relaxed it. r²SCAN at 500 eV (PAW, Γ point, dipole correction) then relaxed it for up to 12 steps, towards 0.12 eV/Å. Atoms tagged 0 stayed where the potentials put them, and those tagged 2 moved as one body. The undoped stacks' and crystalline oxides' values were calculated beforehand in the DFT code, with the same PAW files. A threshold shift is the vacuum step of a blank, which is the same stack with a layer of HfO₂, less this stack's.", "check_against_measurements": "This method missed its check: for six elements, differences between mean shifts were 0.32 V off, where 0.25 was allowed and predicting no change gives 0.44. That supports a large change's direction, and not its size. The other quantities are unchecked. No measured shift was compared for B. Measured with Sr alone, in other stacks: the most negative of five caps of unknown dose (Kirsch et al., Applied Physics Letters, 2008), whose shifts were 0.25 to 0.6 V in size (Sivasubramani et al., VLSI Symposium 2007).", "limits": "There is no silicon channel, gate metal or fixed charge, and the layer was put at the interface by hand. The potentials have no explicit long-range electrostatics. PET-MAD's energies favour large dipoles more than r²SCAN's do, so it probably exaggerates differences between layers. The slab's free faces can set its gap. The melt's height is fixed by an assumed volume for each oxide, which the added thickness mostly repeats.", "note": "This is one small glass. Its step scatters from glass to glass by 0.6 to 1.2 V, depending on the layer, so only the mean of many is a prediction. A state's shares are as the DFT code divides it among the atoms, and another division would give other shares.", "zero_of_the_shifts": "The blank only adds HfO₂ to HfO₂, which should shift nothing, yet its vacuum step lies 0.26 ± 0.05 V from that of the stack with no layer, for an unknown cause. So the zero of these shifts is unsure by about that much, and those from the blank were mostly more negative than the measured ones.", "threshold_shift_of_all_cells_V": {"mean": -0.932, "standard_error": 0.089, "cells": 127, "mean_from_the_stack_with_no_layer": -0.661}, "r2SCAN": {"vacuum_step_hafnia_less_silica_eV": -0.439, "slab_gap_eV": 4.071, "highest_filled_state_shares": {"O": 0.95, "Si": 0.0, "Hf": 0.04, "Sr": 0.01, "B": 0.0}, "lowest_empty_state_shares": {"O": 0.67, "Si": 0.17, "Hf": 0.05, "Sr": 0.1, "B": 0.01}, "threshold_shift_V": -0.445, "largest_force_left_eV_per_angstrom": 0.075, "dopants": {"B": {"effective_coordination_number": 2.97, "oxygen_bond_angstrom": 1.376, "share_of_its_oxygens_on_Si": 0.0, "share_of_its_oxygens_on_Hf": 0.83}, "Sr": {"effective_coordination_number": 5.14, "oxygen_bond_angstrom": 2.559, "share_of_its_oxygens_on_Si": 0.26, "share_of_its_oxygens_on_Hf": 0.81}}, "Si_O_Si_bridges": 46, "oxygens_on_one_Si": 5, "O_O_bonds": 0}, "structure_from_the_learned_potentials": {"cell_angstrom": [10.5, 10.5, 29.0], "elements": "O Si O O O O Si O O O Si O O Si O O Si Si Si O O Si O O O Si Si O Si O O O Si O O Si Si O O Si O Si O Si O O O O Si Si O O Si O O Si O O Si O O O O O O O Si O O O Si O O O Hf O O O O O Hf O O Hf O O Hf O O O Hf O O O Hf O O O Hf O Hf O O O O O O O O O O O Hf O O Hf Hf Hf O O Hf O O Hf Hf Hf Hf Hf Hf Hf O O O Hf Hf Hf O O O O O O Hf O O O Sr O Sr B Sr Sr O O O Sr O O B O Sr", "tags": "01001000101100110111010010110011010010011000100000010010000101110110111111221222111211221221211221211122211212222211212222212122211111112111121211111111111111111", "positions_angstrom": [[7.891, 5.193, 6.396], [9.347, 1.758, 10.439], [6.822, 0.282, 8.126], [1.609, 0.13, 8.076], [1.782, 1.46, 10.37], [0.536, 1.276, 5.955], [8.693, 3.921, 7.06], [8.406, 7.182, 8.097], [0.591, 6.644, 13.982], [0.491, 7.145, 7.99], [8.951, 4.613, 10.161], [7.825, 1.809, 9.942], [2.058, 3.404, 5.446], [9.74, 7.282, 9.036], [9.744, 6.038, 10.169], [7.027, 8.811, 9.939], [4.563, 2.6, 8.335], [0.308, 8.268, 14.139], [3.417, 4.75, 11.526], [5.531, 5.992, 9.449], [5.439, 8.671, 7.829], [9.643, 9.35, 11.499], [3.94, 5.146, 5.308], [1.858, 6.798, 5.717], [3.095, 5.396, 10.059], [4.308, 0.776, 6.006], [6.153, 5.598, 10.897], [0.201, 8.918, 12.626], [6.03, 9.64, 8.98], [7.02, 7.79, 5.923], [5.604, 9.284, 12.094], [3.739, 0.584, 11.862], [7.302, 1.797, 8.392], [9.861, 8.61, 10.034], [4.41, 7.724, 5.562], [0.564, 7.515, 6.393], [6.857, 8.464, 11.515], [9.622, 7.086, 5.766], [4.414, 2.258, 5.257], [3.205, 1.854, 11.04], [8.236, 8.924, 12.186], [1.221, 1.483, 8.879], [6.127, 2.892, 8.432], [3.434, 6.524, 6.043], [5.028, 4.792, 11.747], [3.928, 3.719, 7.38], [5.436, 10.142, 5.649], [4.317, 1.161, 7.598], [8.194, 6.815, 6.517], [3.628, 3.622, 5.791], [8.135, 2.38, 7.108], [4.737, 1.822, 18.424], [0.884, 2.815, 6.375], [3.536, 6.479, 7.653], [10.122, 1.488, 9.065], [1.424, 10.497, 6.455], [8.848, 4.271, 8.621], [2.868, 0.084, 5.718], [5.616, 8.594, 6.213], [7.494, 4.701, 10.817], [0.703, 9.109, 6.136], [6.603, 6.897, 11.746], [9.556, 8.461, 15.12], [4.826, 10.228, 9.874], [10.112, 3.799, 6.287], [4.058, 2.523, 9.846], [3.979, 6.561, 9.245], [1.507, 2.741, 7.892], [3.926, 7.956, 10.089], [9.224, 8.761, 19.378], [4.176, 9.377, 11.179], [3.228, 8.676, 12.33], [6.195, 8.556, 19.288], [6.916, 3.294, 19.481], [10.058, 0.681, 22.213], [8.31, 10.065, 21.926], [10.188, 0.685, 20.07], [6.558, 9.743, 23.738], [8.309, 7.342, 21.734], [8.306, 2.092, 21.727], [8.696, 4.153, 19.388], [8.262, 5.636, 18.186], [0.083, 3.392, 19.635], [4.807, 8.596, 23.315], [1.276, 5.742, 17.761], [9.666, 0.753, 15.324], [1.307, 8.597, 23.319], [1.307, 4.819, 21.929], [6.495, 8.952, 14.994], [4.807, 10.066, 21.924], [8.307, 3.343, 23.313], [4.916, 6.967, 17.377], [8.308, 4.817, 21.927], [8.984, 2.881, 14.655], [7.836, 7.36, 19.128], [3.059, 2.05, 23.682], [3.062, 7.302, 23.691], [4.254, 6.758, 14.785], [6.558, 5.93, 22.218], [4.698, 4.796, 18.555], [8.125, 9.669, 15.905], [2.704, 3.406, 19.598], [4.805, 4.818, 21.927], [6.554, 7.302, 23.686], [6.557, 2.051, 23.68], [4.771, 10.443, 17.139], [2.969, 6.093, 20.158], [4.804, 7.343, 21.731], [2.982, 0.547, 20.071], [4.805, 2.092, 21.727], [10.054, 2.049, 23.685], [1.307, 10.067, 21.926], [3.057, 0.681, 22.212], [1.304, 7.345, 21.736], [3.586, 8.568, 19.259], [8.369, 0.041, 19.462], [8.309, 8.595, 23.317], [10.474, 2.41, 16.376], [3.056, 9.743, 23.739], [1.304, 2.094, 21.729], [4.806, 3.343, 23.312], [10.059, 9.742, 23.742], [10.055, 7.3, 23.695], [1.341, 5.034, 19.544], [10.057, 5.933, 22.22], [1.433, 1.836, 19.54], [1.306, 3.345, 23.315], [6.559, 0.68, 22.211], [3.056, 5.933, 22.219], [6.058, 7.155, 15.814], [10.006, 5.85, 20.12], [8.111, 0.302, 17.574], [6.502, 0.506, 20.115], [4.728, 6.853, 19.344], [4.787, 10.129, 19.187], [4.931, 3.309, 19.725], [6.557, 4.491, 23.74], [6.523, 6.095, 20.139], [7.731, 7.968, 17.086], [9.122, 3.298, 17.504], [7.156, 5.612, 15.468], [10.057, 4.49, 23.743], [2.796, 7.325, 13.643], [3.055, 4.491, 23.742], [2.58, 5.563, 12.63], [1.185, 1.479, 17.626], [3.199, 4.938, 16.555], [9.64, 0.511, 11.428], [5.061, 0.232, 14.271], [4.743, 1.324, 17.108], [1.245, 8.708, 19.716], [9.585, 6.078, 16.238], [7.422, 0.979, 14.757], [4.809, 2.12, 16.028], [1.757, 8.7, 14.716], [0.524, 4.247, 13.271], [1.094, 3.745, 15.511], [2.882, 3.215, 11.915], [8.653, 1.565, 14.777], [9.699, 3.33, 10.973], [6.928, 3.459, 16.427]]}, "structure_after_r2SCAN": {"cell_angstrom": [10.5, 10.5, 29.0], "elements": "O Si O O O O Si O O O Si O O Si O O Si Si Si O O Si O O O Si Si O Si O O O Si O O Si Si O O Si O Si O Si O O O O Si Si O O Si O O Si O O Si O O O O O O O Si O O O Si O O O Hf O O O O O Hf O O Hf O O Hf O O O Hf O O O Hf O O O Hf O Hf O O O O O O O O O O O Hf O O Hf Hf Hf O O Hf O O Hf Hf Hf Hf Hf Hf Hf O O O Hf Hf Hf O O O O O O Hf O O O Sr O Sr B Sr Sr O O O Sr O O B O Sr", "tags": "01001000101100110111010010110011010010011000100000010010000101110110111111221222111211221221211221211122211212222211212222212122211111112111121211111111111111111", "positions_angstrom": [[7.891, 5.193, 6.396], [9.342, 1.783, 10.424], [6.822, 0.282, 8.126], [1.609, 0.13, 8.076], [1.789, 1.48, 10.365], [0.536, 1.276, 5.955], [8.693, 3.921, 7.06], [8.406, 7.182, 8.097], [0.565, 6.831, 13.975], [0.491, 7.145, 7.99], [8.93, 4.618, 10.156], [7.82, 1.833, 9.933], [2.058, 3.404, 5.446], [9.74, 7.282, 9.036], [9.729, 6.042, 10.17], [7.011, 8.823, 9.946], [4.563, 2.6, 8.335], [0.289, 8.462, 14.129], [3.386, 4.818, 11.533], [5.542, 5.955, 9.44], [5.439, 8.671, 7.829], [9.607, 9.386, 11.468], [3.94, 5.146, 5.308], [1.858, 6.798, 5.717], [3.088, 5.418, 10.044], [4.308, 0.776, 6.006], [6.149, 5.594, 10.904], [0.184, 9.008, 12.58], [6.03, 9.64, 8.98], [7.02, 7.79, 5.923], [5.52, 9.226, 12.073], [3.794, 0.688, 11.861], [7.302, 1.797, 8.392], [9.836, 8.619, 10.014], [4.41, 7.724, 5.562], [0.564, 7.515, 6.393], [6.826, 8.471, 11.522], [9.622, 7.086, 5.766], [4.414, 2.258, 5.257], [3.197, 1.92, 11.045], [8.203, 8.968, 12.172], [1.221, 1.483, 8.879], [6.127, 2.892, 8.432], [3.434, 6.524, 6.043], [4.999, 4.839, 11.771], [3.928, 3.719, 7.38], [5.436, 10.142, 5.649], [4.317, 1.161, 7.598], [8.194, 6.815, 6.517], [3.628, 3.622, 5.791], [8.135, 2.38, 7.108], [4.457, 2.16, 18.211], [0.884, 2.815, 6.375], [3.536, 6.479, 7.653], [10.12, 1.499, 9.052], [1.424, 10.497, 6.455], [8.848, 4.271, 8.621], [2.868, 0.084, 5.718], [5.616, 8.594, 6.213], [7.477, 4.676, 10.818], [0.703, 9.109, 6.136], [6.646, 6.891, 11.726], [9.531, 8.707, 15.076], [4.807, 10.252, 9.838], [10.112, 3.799, 6.287], [4.04, 2.568, 9.834], [4.002, 6.548, 9.233], [1.507, 2.741, 7.892], [3.985, 7.947, 10.046], [9.044, 9.046, 19.171], [4.154, 9.386, 11.11], [3.022, 8.809, 12.117], [6.051, 8.927, 19.075], [6.679, 3.606, 19.218], [9.807, 1.024, 21.982], [8.06, 10.408, 21.695], [9.922, 1.008, 19.842], [6.308, 10.086, 23.507], [8.058, 7.684, 21.503], [8.055, 2.434, 21.496], [8.468, 4.44, 19.126], [8.012, 5.925, 17.962], [-0.152, 3.696, 19.4], [4.556, 8.938, 23.084], [1.08, 5.946, 17.501], [9.524, 0.98, 15.067], [1.056, 8.94, 23.088], [1.056, 5.161, 21.698], [6.419, 9.22, 14.79], [4.556, 10.409, 21.693], [8.056, 3.685, 23.082], [4.836, 7.254, 17.177], [8.057, 5.159, 21.696], [8.882, 3.118, 14.373], [7.647, 7.646, 18.937], [2.808, 2.393, 23.452], [2.811, 7.644, 23.46], [4.209, 7.005, 14.568], [6.307, 6.273, 21.987], [4.417, 5.129, 18.403], [8.022, 9.937, 15.735], [2.456, 3.716, 19.39], [4.554, 5.16, 21.696], [6.303, 7.645, 23.455], [6.306, 2.393, 23.45], [4.588, 10.814, 16.882], [2.701, 6.465, 19.918], [4.553, 7.685, 21.5], [2.74, 0.85, 19.843], [4.554, 2.434, 21.496], [9.803, 2.392, 23.455], [1.056, 10.41, 21.695], [2.806, 1.024, 21.981], [1.053, 7.687, 21.506], [3.41, 8.904, 18.962], [8.127, 0.293, 19.266], [8.058, 8.937, 23.086], [10.305, 2.633, 16.16], [2.805, 10.086, 23.508], [1.053, 2.437, 21.498], [4.555, 3.685, 23.082], [9.808, 10.084, 23.511], [9.804, 7.642, 23.464], [1.112, 5.345, 19.316], [9.806, 6.275, 21.99], [1.189, 2.148, 19.334], [1.055, 3.687, 23.084], [6.308, 1.022, 21.98], [2.805, 6.275, 21.988], [5.984, 7.423, 15.625], [9.754, 6.168, 19.87], [7.965, 0.607, 17.366], [6.259, 0.876, 19.884], [4.506, 7.174, 19.119], [4.585, 10.472, 18.957], [4.708, 3.627, 19.531], [6.306, 4.833, 23.51], [6.286, 6.422, 19.921], [7.599, 8.257, 16.89], [8.952, 3.624, 17.215], [7.059, 5.878, 15.223], [9.806, 4.832, 23.512], [2.696, 7.503, 13.516], [2.804, 4.833, 23.512], [2.535, 5.667, 12.594], [0.963, 1.704, 17.433], [3.047, 5.065, 16.351], [9.605, 0.536, 11.4], [4.892, 0.467, 14.22], [4.503, 1.698, 16.896], [1.069, 9.066, 19.473], [9.44, 6.288, 16.089], [7.256, 1.291, 14.592], [4.552, 2.517, 15.828], [1.752, 8.911, 14.647], [0.406, 4.446, 13.138], [1.005, 3.891, 15.316], [2.843, 3.29, 11.893], [8.514, 1.813, 14.536], [9.699, 3.348, 10.949], [6.798, 3.681, 16.051]]}, "run_times": ["melt and quench of 2 cells with the learned potential PET-MAD, 64 runs (161 atoms): 2,542 to 6,473 s each on 4 vCPUs (AMD EPYC, Intel Xeon).", "r²SCAN relaxation, 127 runs (161 atoms): 115 to 875 s each on 16 vCPUs (AMD EPYC, Intel Xeon).", "HSE06 single point, 4 runs (161 atoms): 391 to 465 s each on 16 vCPUs (AMD EPYC)."]}